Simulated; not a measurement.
{"formula": "BaZnV2O7", "space_group": "P2_1/c", "property": "band gap under pressure", "method": {"name": "r²SCAN, from cells of slightly less and more volume with the shape and atoms relaxed, at 0 K", "program": "dft", "known_error": "In our tests of r²SCAN on nine mostly stiff crystals without moments, the gap's dE/d ln V was on average 1.0 eV from the measured one and its dE/dP 7 meV per GPa, though a soft crystal's error per GPa can be many times that."}, "notes": ["The remaining notes are on the crystal's structure and ground state.", "In our tests on thirteen oxides of pentavalent V, the gap in r²SCAN was from 13% narrower than the measured one to 30% wider, and more often wider."], "caution": "Some of these results are doubtful; see the notes after them.", "structure": {"cell": {"a": 5.561, "b": 15.182, "c": 8.762, "beta": 122.33}, "sites": [["Ba", "4e", 0.069, 0.2161, 0.353], ["Zn", "4e", 0.0728, 0.5494, 0.867], ["V", "4e", 0.4161, 0.0631, 0.2134], ["V", "4e", 0.4165, 0.6323, 0.6668], ["O", "4e", 0.2185, 0.1421, 0.7099], ["O", "4e", 0.2222, 0.5534, 0.1311], ["O", "4e", 0.2397, 0.053, 0.3216], ["O", "4e", 0.2694, 0.7156, 0.5234], ["O", "4e", 0.2976, 0.6369, 0.808], ["O", "4e", 0.312, 0.5268, 0.5581], ["O", "4e", 0.3495, 0.1616, 0.1201]], "relaxed_in": "r²SCAN", "starting_structure": "a calculated one from the Materials Project"}, "values": {"gap_slope_with_pressure_meV_per_GPa": -19.5, "gap_slope_with_log_volume_eV": 0.92, "least_direct_gap_slope_with_log_volume_eV": 0.62, "hydrostatic_bulk_modulus_GPa": 47.3}, "ground_state": {"method": "r²SCAN", "program": "dft", "energy_above_hull_meV_per_atom": 0, "band_gap_eV": 3.52, "magnetic_order": "none"}, "notes_on_the_results": {"notes": ["With 2% less and more volume (steps of 0.02 in ln V), and the shape and atoms relaxed, the pressure changes by +1.06 and −0.83 GPa, which is a bulk modulus of 47.3 GPa. Each 1% of volume changes a by 0.34%, b by 0.05% and c by 0.64%, and the angles too.", "The r²SCAN gap changes by −18 meV when squeezed and by +19 meV when stretched, so dE/d ln V is 0.92 eV and dE/dP is −19.5 meV per GPa.", "The least direct gap changes by −12 meV when squeezed and by +13 meV when stretched, so its dE/d ln V is 0.62 eV and its dE/dP is −13.1 meV per GPa.", "A slope of under 1 eV in the volume is within the method's error, so even its sign is unsure.", "The remaining notes are on the crystal's structure and ground state.", "Learned potentials relaxed some other structures of this formula and put them higher, and DFT didn't calculate them, so one may still be lower."]}, "run_times": {"this_property": ["r²SCAN relaxation in a fixed cell, 9 runs (44 atoms, 72 k-points): from 53 s (3 steps) to 1.8 min (7 steps) on 16 vCPUs (AMD EPYC), summing to 11 min.", "r²SCAN single point with band energies, 3 runs (44 atoms, 18 k-points): from 18 s (bands at 27 k-points) to 39 s (bands at 52 k-points) on 16 vCPUs (AMD EPYC), summing to 85 s.", "Together these used 3.4 vCPU-hours."]}}